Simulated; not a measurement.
{"formula": "CsMgScI6", "space_group": "P312", "property": "refractive index and optical absorption", "method": {"name": "r²SCAN+rVV10 by independent particles, moved to HSE06's gap, without excitons, local fields, phonons or spin–orbit coupling", "program": "dft", "known_error": "In our tests on 54 crystals with direct gaps over 1.2 eV, it missed the refractive index measured below the gap by 3% on average, while Abbe numbers were about a quarter too high, and absorption near the edge was often only half the measured."}, "notes": ["If p, d or f levels of I form a band edge, spin–orbit coupling mixes them, which can brighten a weak or forbidden transition, though not one that parity forbids, and can shrink the spread between polarisations.", "The onsets share the error of HSE06's gap. In our tests on 150 semiconductors to which it gave 1 to 4 eV, HSE06 missed the measured gap by 0.3 eV on average, and was up to about 1 eV too narrow in ionic ones.", "The remaining notes are on the crystal's structure and ground state.", "The gap of a halide in r²SCAN+rVV10 is typically 25 to 35% too narrow, by our tests.", "With spin–orbit coupling a gap in r²SCAN+rVV10 is usually too narrow, so it needn't be nearer the real one than the gap without."], "caution": "Some of these results are doubtful; see the notes after them.", "values": {"refractive_index_at_long_wavelengths": 1.91, "electronic_permittivity": 3.65, "refractive_index_at_589_nm": 1.99, "refractive_index_at_589_nm_by_polarisation": {"across c": 2.01, "along c": 1.96}, "birefringence_at_long_wavelengths": 0.031, "birefringence_at_589_nm": 0.046, "abbe_number": 15, "onset_of_direct_absorption_at_1_per_μm_eV": 3.53, "onset_above_band_gap_eV": 0.01, "onset_of_direct_absorption_at_10_per_μm_eV": 3.67, "direct_absorption_at_589_nm_per_μm": 0, "efficiency_of_an_ideal_solar_cell_0.5_μm_thick_by_direct_absorption_percent": 1.1}, "structure": {"cell": {"a": 7.42, "c": 8.654}, "sites": [["Cs", "1a", 0, 0, 0], ["Mg", "1d", "1/3", "2/3", 0.5], ["Sc", "1f", "2/3", "1/3", 0.5], ["I", "6l", 0.3633, 0.0025, 0.3075]], "relaxed_in": "r²SCAN+rVV10", "starting_structure": "a calculated one from the Alexandria database"}, "ground_state": {"method": "r²SCAN+rVV10", "program": "dft", "energy_above_hull_meV_per_atom": 59, "magnetic_order": "none"}, "notes_on_the_results": {"notes": ["Every transition is moved up by 0.79 eV, which makes the least direct gap 3.52 eV, as in HSE06. That is also its band gap.", "The transition across r²SCAN+rVV10's least direct gap, at Γ, is weak: its Kane energy 2|p|²/m is 0.52 eV, as a mean over polarisations (0.78 across c and 0.00 along c). That is summed over the 2 transitions within about 0.03 eV of the lowest. The first transition at that point whose mean Kane energy is 1 eV or more lies 0.24 eV higher.", "Some polarisation reaches 1 per μm at 3.53 eV, and at 3.67 eV all of them do, a spread of 0.15 eV. By axis, it is first reached at 3.53 eV across c and 3.67 eV along c.", "Up to 11 eV, the mean ε₂, smoothed by 0.1 eV, has peaks of 2.8 at 4.2 eV, 2.3 at 4.9 eV, 2.1 at 5.5 eV and 5.4 at 8.2 eV.", "Spin–orbit coupling, which is left out, narrows the least direct gap by 0.37 eV, and may move the onsets by as much. A solar cell's efficiency could be far from this one."]}, "run_times": {"this_property": ["HSE06 single point with band energies (9 atoms, 3×3×3 k-mesh, bands at 4 k-points): 80 s on 16 vCPUs (Intel Xeon).", "r²SCAN+rVV10 single point with independent-particle optics (9 atoms, 4×4×4 k-mesh, 139 bands, k·p interpolation between the k-points): 1.7 min on 4 vCPUs (Intel Xeon).", "r²SCAN+rVV10 single point with independent-particle optics (9 atoms, 4×4×4 k-mesh, 1 k-point for the optics, 31 empty bands): 63 s on 4 vCPUs (Intel Xeon).", "Together these used 32 vCPU-minutes."]}}